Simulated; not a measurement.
{"formula": "ZnAl2Te4", "space_group": "I-4", "property": "Bader charges", "method": {"name": "r²SCAN+rVV10, with Bader's analysis of the density", "program": "our DFT code", "known_error": "In our tests on over 100 crystals, our DFT code's and VASP's mean charges of an element differed by 0.01 e in the median, and by about 0.3 e at most, in perchlorates, where our DFT code's match a calculation with all the electrons."}, "notes": ["A Bader charge is not an oxidation state: in a salt it's usually smaller, and in an alloy it also counts how the atoms share the space.", "Our own script averages the atoms' charges, and gives any maximum of the density on a bond between two like atoms of a non-metal or metalloid to those atoms.", "The values leave out spin–orbit coupling.", "The remaining notes are on the crystal's structure and ground state.", "The gap in r²SCAN+rVV10 is typically 20 to 30% too narrow, by our tests.", "With spin–orbit coupling a gap in r²SCAN+rVV10 is usually too narrow, so it needn't be nearer the real one than the gap without."], "values": {"mean_charges_e": {"Zn": 0.59, "Al": 1.99, "Te": -1.14}, "mean_basin_volumes_Å3": {"Zn": 17.0, "Al": 8.5, "Te": 44.7}}, "structure": {"cell": {"a": 5.999, "c": 11.831}, "sites": [["Zn", "2a", 0, 0, 0], ["Al", "2b", 0, 0, 0.5], ["Al", "2c", 0, 0.5, 0.25], ["Te", "8g", 0.2349, 0.2618, 0.6327]], "relaxed_in": "r²SCAN+rVV10", "starting_structure": "a calculated one from the Materials Project"}, "ground_state": {"method": "r²SCAN+rVV10", "program": "our DFT code", "energy_above_hull_meV_per_atom": 0, "magnetic_order": "none"}, "run_times": {"this_property": ["Our DFT code, r²SCAN+rVV10 single point with Bader charges (7 atoms, 200 k-points): 17 s on 4 vCPUs (AMD EPYC)."]}}